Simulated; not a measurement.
{"formula": "Rb3UNp3S8", "space_group": "R-3m", "property": "orbital make-up of the electronic states", "method": {"name": "r²SCAN+rVV10, with Löwdin's projections of the states", "program": "our DFT code", "known_error": "In our tests on 61 crystals, our DFT code and VASP agreed within 0.05 eV on a centre and 1 point on a share nine times in ten, but another choice of orbitals often changes a share by 10 to 60% of itself, and typically moves a centre by 0.1 eV, or by 0.3 for an early metal's d and 0.7 for a metal's p."}, "notes": ["Our DFT code projects the states on free atoms' orbitals, made orthogonal by Löwdin's method, and our own script averages over energy, so counts and shares are approximate.", "A shell's centre is the mean energy of the middle 80% of its filled states, over all its element's atoms, and its marks are the means around their 10% and 90% points. Its count includes its share of the bonds, so a formally empty shell has one too.", "Energies are from the valence-band top, and states are counted down to −12 eV, or −17 for Rb 4p, U 6d, Np 6d and S 3p. A shell may have gaps between its marks, so its centre is a mean and needn't be a level. Weight in a distant band can pull a mark far out, and the centre too.", "In reality the 5f states of U and Np are much changed by spin–orbit coupling and by correlation, which are left out, so their figures are only a rough guide.", "The shares of the highest filled and the lowest empty state are means over any states that are degenerate with them. Those within 0.3 eV can differ, since a flatter band nearby can outweigh that state.", "The rest of the states lies in shells that aren't named, such as most elements' outer s, or in no orbital, as between the atoms. Most metals' empty p shells aren't projected on, so their neighbours' counts and shares take in part of that weight.", "The d shells of U and Np are wide enough to take in part of the neighbours' states, so their weight in the filled states can be too high.", "These states are calculated without spin–orbit coupling, which would split Rb 4p.", "The remaining notes are on the crystal's structure and ground state.", "A partly filled 5f shell has several states in r²SCAN, and a calculation can end in one that is up to 0.1 eV per atom above the lowest, with another gap and another ranking of the magnetic orders.", "The ground state's moments on uranium and neptunium are the spins alone, without the orbital moments that spin–orbit coupling brings. The real moments on uranium and neptunium, and their order, may be quite different, or they may vanish.", "r²SCAN puts the filled 5f levels of uranium and neptunium too high and the empty ones too low, so the real gap may be much wider than r²SCAN's.", "With spin–orbit coupling a gap in r²SCAN+rVV10 is usually too narrow, so it needn't be nearer the real one than the gap without.", "r²SCAN+rVV10 can choose the wrong magnetic order, or give one to a crystal that really has none."], "caution": "The crystal's structure or ground state is in some doubt; see the notes after the results.", "values": {"filled_shells": {"Rb 4p": {"electrons_per_atom": 6.0, "centre_eV": -11.88, "lower_mark_eV": -12.4, "upper_mark_eV": -11.7}, "U 6d": {"electrons_per_atom": 2.3, "centre_eV": null, "lower_mark_eV": null, "upper_mark_eV": -2.8}, "U 5f": {"electrons_per_atom": 2.9, "centre_eV": -0.98, "lower_mark_eV": -3.0, "upper_mark_eV": -0.4}, "Np 6d": {"electrons_per_atom": 1.9, "centre_eV": null, "lower_mark_eV": null, "upper_mark_eV": -2.6}, "Np 5f": {"electrons_per_atom": 4.2, "centre_eV": -0.79, "lower_mark_eV": -2.3, "upper_mark_eV": -0.4}, "S 3p": {"electrons_per_atom": 4.7, "centre_eV": -3.28, "lower_mark_eV": -4.3, "upper_mark_eV": -2.5}}, "shares_within_0.3_eV_of_the_valence_band_top_percent": {"Np 5f": 68, "S 3p": 16, "U 5f": 10, "Np 6d": 4, "U 6d": 1, "the rest": 1}, "shares_within_0.3_eV_of_the_conduction_band_bottom_percent": {"U 5f": 77, "Np 5f": 8, "S 3p": 7, "Np 6d": 4, "U 6d": 1, "the rest": 2}, "shares_of_the_highest_filled_state_percent": {"Np 5f": 67, "S 3p": 22, "U 5f": 9, "the rest": 1}, "shares_of_the_lowest_empty_state_percent": {"U 5f": 82, "Np 5f": 7, "S 3p": 5, "Np 6d": 4, "U 6d": 1, "the rest": 2}, "other_spins_edge_below_the_valence_band_top_eV": 2.25, "other_spins_edge_above_the_conduction_band_bottom_eV": 0.99, "top_and_bottom_have_opposite_spins": false}, "structure": {"cell": {"a": 8.26, "c": 22.983}, "sites": [["Rb", "9d", 0.5, 0, 0.5], ["U", "3a", 0, 0, 0], ["Np", "9e", 0.5, 0, 0], ["S", "6c", 0, 0, 0.2683], ["S", "18h", 0.1629, 0.8371, 0.0631]], "relaxed_in": "r²SCAN+rVV10", "starting_structure": "a calculated one from the Alexandria database"}, "ground_state": {"method": "r²SCAN+rVV10", "program": "our DFT code", "energy_above_hull_meV_per_atom": 14, "magnetic_order": "ferromagnetic", "kind_of_order_is_decided_in_this_method": false}, "notes_on_the_results": {"notes": ["Part of U 6d lies far down, among the s bands, which pull its lower mark down to −13.1 eV, and can pull its centre too, which comes out at −5.14 eV, so neither is given as a value.", "Part of Np 6d lies far down, among the s bands, which pull its lower mark down to −13.1 eV, and can pull its centre too, which comes out at −4.92 eV, so neither is given as a value.", "The highest energy at which Rb 4p holds most of the states is −11.48 eV, and the next band begins 6.35 eV above that.", "The remaining notes are on the crystal's structure and ground state.", "The magnetic order is undecided, since the lowest states are too close to rank with confidence.", "The magnetic order is in doubt, since the runs that ranked the orders may have filled the orbitals differently."]}, "run_times": {"this_property": ["Our DFT code, r²SCAN+rVV10 single point with density of states (15 atoms, 5×5×5 k-mesh, 8×8×8 k-mesh for the density of states, spin-polarised): 3.8 min on 16 vCPUs (AMD EPYC)."]}}